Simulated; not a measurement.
{"formula": "GdNiAl", "space_group": "P-62m", "property": "magnetic moments under pressure", "method": {"name": "r²SCAN, from cells of slightly less and more volume with the shape and atoms relaxed, at 0 K", "program": "dft", "known_error": "In our tests of r²SCAN on three strongly magnetic metals, the net moment's fall with pressure was within 12% of the measured one in two of them, but three times too small in YFe₂, and in 29 crystals whose d ln m/d ln V was 1 or more, another meta-GGA found no magnetic order in half, and typically differed by a factor of two in the rest."}, "notes": ["The remaining notes are on the crystal's structure and ground state.", "A real form can lie above another if it is made at high pressure or temperature. DFT can also misrank two forms, as r²SCAN puts rutile above anatase, and hcp Co above bcc.", "r²SCAN can choose the wrong magnetic order in a metal."], "caution": "The crystal's structure or ground state is in some doubt; see the notes after the results.", "values": {"log_moment_slope_with_log_volume": 0.13, "hydrostatic_bulk_modulus_GPa": 93.0}, "structure": {"cell": {"a": 6.891, "c": 4.003}, "sites": [["Gd", "3f", 0.4174, 0, 0], ["Ni", "1a", 0, 0, 0], ["Ni", "2d", "1/3", "2/3", 0.5], ["Al", "3g", 0.7692, 0, 0.5]], "relaxed_in": "r²SCAN", "starting_structure": "a calculated one from the Materials Project"}, "ground_state": {"method": "r²SCAN", "program": "dft", "energy_above_hull_meV_per_atom": 6, "magnetic_order": "ferromagnetic", "kind_of_order_is_decided_in_this_method": false}, "notes_on_the_results": {"notes": ["With 2% less and more volume (steps of 0.02 in ln V), and the shape and atoms relaxed, in the same magnetic order, the pressure changes by +1.94 and −1.79 GPa, which is a bulk modulus of 93.0 GPa. Each 1% of volume changes a by 0.40% and c by 0.19%.", "The integral of the spin density's size, which is 2.53 μB per atom, changes by −0.25% when squeezed and by +0.27% when stretched, so d ln m/d ln V is 0.13. The net moment changes by −0.011 and +0.011 μB per formula unit.", "The remaining notes are on the crystal's structure and ground state.", "The crystal lies 6 meV per atom above another structure of this formula, one built by analogy with a form of LaNiAl, in space group Pnma.", "The magnetic order is undecided, since the lowest states are too close to rank with confidence."]}, "run_times": {"this_property": ["r²SCAN relaxation in a fixed cell, 7 runs (9 atoms, 588 k-points, spin-polarised): from 22 s (1 step) to 40 s (4 steps) on 16 vCPUs (AMD EPYC), summing to 3.7 min."]}}